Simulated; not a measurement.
{"formula": "K2C2O4·H2O", "space_group": "C2/c", "property": "spin–orbit splittings at the band edges", "method": {"name": "r²SCAN with spin–orbit coupling", "program": "dft", "known_error": "In our tests on 11 semiconductors with no atom heavier than tellurium, r²SCAN's split-off energies were typically 5% under the measured ones (in Carrier and Wei, arXiv:cond-mat/0403409), while its gaps are usually too narrow, and its spin splittings have had only one test against measurement (Sakano et al., arXiv:1205.3005)."}, "notes": ["The bands, and so the gap, were made self-consistent with spin–orbit coupling, with no atom moved.", "The crystal has an inversion, which with time reversal keeps every level twofold, so no band's spins are split.", "Coordinates of k are in the reciprocal axes of the conventional cell.", "The remaining notes are on the crystal's structure and ground state.", "The gap in r²SCAN is typically 20 to 30% too narrow, by our tests."], "structure": {"cell": {"a": 8.907, "b": 6.318, "c": 10.511, "beta": 109.75}, "sites": [["K", "8f", 0.1365, 0.1603, 0.1346], ["H", "8f", 0.0354, 0.4168, 0.691], ["C", "8f", 0.2302, 0.3244, 0.5523], ["O", "4e", 0, 0.4891, 0.25], ["O", "8f", 0.1167, 0.2665, 0.5904], ["O", "8f", 0.1857, 0.0139, 0.4084]], "relaxed_in": "r²SCAN", "starting_structure": "a calculated one from the Materials Project"}, "values": {"r²SCAN_gap_without_the_coupling_eV": 3.97, "r²SCAN_gap_with_the_coupling_eV": 3.97, "valence_top_at": "Γ", "conduction_bottom_at": "zone-boundary point k = (0.5, 0.5, −0.5)", "valence_spin_splitting_meV": 0, "valence_spin_splitting_coefficient_α_eV_Å": 0, "conduction_spin_splitting_meV": 0, "conduction_spin_splitting_coefficient_α_eV_Å": 0}, "ground_state": {"method": "r²SCAN", "program": "dft", "energy_above_hull_meV_per_atom": 46, "magnetic_order": "none"}, "notes_on_the_results": {"notes": ["Without the coupling, neither edge is a threefold level that lies clear of the other bands, so no split-off energy is given."]}, "run_times": {"this_property": ["r²SCAN+SOC single point with band energies (22 atoms, 36 k-points, with a search for the band edges over many further k-points): 28 s on 16 vCPUs (AMD EPYC)."]}}